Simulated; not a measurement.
{"formula": "Li5Cu3Ni2O10", "space_group": "P-1", "property": "magnetic ground state among collinear orders", "method": {"name": "r²SCAN+U (U = 2.4 eV on Ni)", "program": "dft", "known_error": "On oxides and halides with a U in our tests, it told rightly whether a magnet has a net moment or is an antiferromagnet in 158 of 184, missed measured ordered moments by 0.3 μB on average, and gave an order to 10 of 11 that really have none. Its competing phases and elements may have used any of our builds. Put on one zero, their energies agreed within 0.13 meV per atom in nine of ten, but about one magnetic run in fifty ended in another state."}, "notes": ["The moments are spins alone, and a site's is that within a sphere whose radius is about 0.4 of its atom's shortest bond.", "A label such as Cu1 counts that element's sites, in the structure's order.", "r²SCAN binds monovalent Cu in oxides too weakly against divalent Cu and the metal, by about 0.1 eV for each Cu atom in our test against measurement. So it makes Cu₂O unstable against CuO and Cu, though the real one is stable."], "caution": "Some of these results are doubtful; see the notes after them.", "structure": {"cell": {"a": 4.969, "b": 5.079, "c": 7.472, "alpha": 107.55, "beta": 102.75, "gamma": 101.52}, "sites": [["Li", "1a", 0, 0, 0], ["Li", "2i", 0.1087, 0.2187, 0.7174], ["Li", "2i", 0.2919, 0.5961, 0.0941], ["Cu", "1f", 0.5, 0, 0.5], ["Cu", "2i", 0.1949, 0.392, 0.3962], ["Ni", "2i", 0.4001, 0.8124, 0.8062], ["O", "2i", 0.065, 0.6173, 0.8402], ["O", "2i", 0.1705, 0.8116, 0.5677], ["O", "2i", 0.2821, 1.006, 0.26], ["O", "2i", 0.3712, 0.175, 0.9569], ["O", "2i", 0.4423, 0.4521, 0.6614]], "relaxed_in": "r²SCAN+U (U = 2.4 eV on Ni)", "starting_structure": "a calculated one from the Alexandria database"}, "values": {"magnetic_order": "antiferromagnetic", "kind_of_order_is_decided_in_this_method": true, "net_moment_μB_per_formula_unit": 0.0, "site_moments_μB": {"Cu1": [0.55, -0.55], "Cu2": [0.79, -0.79], "Ni": [0.17, -0.17], "O1": [0.11, -0.11], "O2": [0.07, -0.07], "O3": [0.19, -0.19], "O5": [0.23, -0.23]}, "list_of_orders": [{"order": "the ground state's order (spins opposed in half of the Cu2–Cu2 pairs at 2.90 Å, none of the Cu1–Cu2 pairs at 2.93 Å, all at 3.98 Å and all of the Cu2–Cu2 pairs at 5.70 Å)", "energy_meV_per_magnetic_atom": -6.0}, {"order": "spins opposed in half of the Cu2–Cu2 pairs at 2.90 Å, none of the Cu1–Cu2 pairs at 2.93 Å, all at 3.98 Å and none of the Cu2–Cu2 pairs at 5.70 Å", "energy_meV_per_magnetic_atom": -3.8}, {"order": "spins opposed in none of the Cu2–Cu2 pairs at 2.90 Å, all of the Cu1–Cu2 pairs at 2.93 Å, all at 3.98 Å and none of the Cu2–Cu2 pairs at 5.70 Å", "energy_meV_per_magnetic_atom": 0}]}, "ground_state": {"method": "r²SCAN+U", "program": "dft", "energy_above_hull_meV_per_atom": 51}, "notes_on_the_results": {"notes": ["By their coarse meshes of k-points, the list's energies can be several meV off.", "Spins are parallel out to 2.89 Å, and opposed in all of the Cu2–Cu2 pairs at 2.92 Å and in none of the Cu1–Cu2 pairs at 2.93 Å. The spins form alternating (1 0 −2) layers, 3.2 Å apart. The pairs that O bridges at over 140° are Cu–O–Cu at 3.98 Å (173°), all opposed; and Cu–O–Ni at 4.26 Å (177°), all opposed.", "This is the lowest state found from 19 collinear starts. The list's distances and energies, per Cu, are from rougher runs with fewer k-points, on the structure relaxed from parallel spins. With the two compared states relaxed and with the full k-points, this state lies 6.8 meV per Cu below the state that parallel spins led to. Some spins of a parallel start turned over by themselves, so there is no relaxed parallel state to compare with. The list leaves out further states, from +0.3 up.", "The crystal comes out as a metal with its U, which suits insulators: a U favours moments, and an order of charges or orbitals that would open a gap can be missed."]}}